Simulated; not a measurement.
{"formula": "SrV2O6", "space_group": "C2/m", "property": "spin–orbit splittings at the band edges", "method": {"name": "r²SCAN with spin–orbit coupling", "program": "dft", "known_error": "In our tests on 11 semiconductors with no atom heavier than tellurium, r²SCAN's split-off energies were typically 5% under the measured ones (in Carrier and Wei, arXiv:cond-mat/0403409), while its gaps are usually too narrow, and its spin splittings have had only one test against measurement (Sakano et al., arXiv:1205.3005)."}, "notes": ["The bands, and so the gap, were made self-consistent with spin–orbit coupling, with no atom moved.", "The crystal has an inversion, which with time reversal keeps every level twofold, so no band's spins are split.", "Coordinates of k are in the reciprocal axes of the conventional cell.", "The remaining notes are on the crystal's structure and ground state.", "In our tests on thirteen oxides of pentavalent V, the gap in r²SCAN was from 13% narrower than the measured one to 30% wider, and more often wider."], "values": {"r²SCAN_gap_without_the_coupling_eV": 3.27, "r²SCAN_gap_with_the_coupling_eV": 3.27, "valence_top_at": "near k = (0.25, 0.28, −0.25)", "conduction_bottom_at": "zone-boundary point k = (0.5, 0.5, 0)", "valence_spin_splitting_meV": 0, "valence_spin_splitting_coefficient_α_eV_Å": 0, "conduction_spin_splitting_meV": 0, "conduction_spin_splitting_coefficient_α_eV_Å": 0}, "structure": {"cell": {"a": 10.538, "b": 3.704, "c": 7.284, "beta": 103.29}, "sites": [["Sr", "2a", 0, 0, 0], ["V", "4i", 0.2357, 0, 0.6637], ["O", "4i", 0.0947, 0, 0.717], ["O", "4i", 0.2465, 0, 0.3983], ["O", "4i", 0.3529, 0, 0.8632]], "relaxed_in": "r²SCAN", "starting_structure": "a calculated one from the Open Quantum Materials Database"}, "ground_state": {"method": "r²SCAN", "program": "dft", "energy_above_hull_meV_per_atom": 18, "magnetic_order": "none"}, "notes_on_the_results": {"notes": ["Without the coupling, neither edge is a threefold level that lies clear of the other bands, so no split-off energy is given.", "The remaining notes are on the crystal's structure and ground state.", "The crystal lies 18 meV per atom above another structure of this formula, a measured one (COD 1540209) in space group Pnma."]}, "run_times": {"this_property": ["r²SCAN+SOC single point with band energies (9 atoms, 72 k-points, with a search for the band edges over many further k-points): 4 s on 16 vCPUs (AMD EPYC)."]}}